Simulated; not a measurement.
{"molecule": "PH2(hmds)", "what": "The cross section and rate for the ionisation of (bis(trimethylsilyl)amino)phosphine by electrons, with its polarisability, in the gas", "formula": "C6H20NPSi2", "ligands": {"hmds": "bis(trimethylsilyl)amido"}, "about": "Each species is calculated as one molecule in vacuum, in its lowest form found. Molecules are chosen to fill series, and some have never been made.", "series": ["The ions of MH2(hmds), in the gas", "The ions of PH2X, in the gas"], "method": {"structure": "The lowest form found of the neutral, a singlet, from starts that the learned potential OrbMol-v2 proposed. It was relaxed in ωB97X-D3(BJ), in PySCF.", "cross_section": "The binary-encounter-Bethe (BEB) model of Kim and Rudd (Phys. Rev. A 50, 3954), a formula with no fitted constant, on the binding and kinetic energies of Hartree–Fock orbitals from PySCF 2.15.1. Those are in def2-TZVP. The level with the largest share (66%) of the orbital that ωB97X-D3(BJ)'s ion lacks is moved to ωB97M-V's vertical ionisation energy, as is any that lies above that, and the others keep Hartree–Fock's energies, which are often too deep. The rates depend strongly on those levels, so they're rougher than the peak. It's the total over all the ions that a collision gives, but leaves out excitation followed by autoionisation. Orbitals of like energies are listed together. Atoms beyond Ne have that basis uncontracted, and SBKJC core potentials, after Huo and Kim (Chem. Phys. Lett. 319, 576). Ionisation from those cores is left out.", "on_G₀W₀'s_levels": "The same sum, on ωB97X-D3(BJ)'s orbitals in that basis, with their binding energies from PySCF's G₀W₀ (density-fitted, by analytic continuation), and with no level moved. Each estimates a band of the photoelectron spectrum, without spin–orbit coupling, though beyond about 20 eV a real band often breaks up into satellites. Levels that DFT puts deeper than 40 eV only keep DFT's energies, and are marked so. A level's make-up is Löwdin's, in the free atoms' orbitals.", "dipole_and_polarisability": "ωB97M-V without its VV10 term, in PySCF, with all electrons in x2c-TZVPPall and diffuse functions. The polarisability is the electronic part alone, from the dipole in small static fields."}, "checks_against_measurements": ["On 13 measured peak cross sections of main-group molecules (etchants, CO2 and halides of Si, Ga, Ge and Sn), BEB on Hartree–Fock's levels is off by a mean of 1.54 Å² (20.6%), and it misses the limits that were set beforehand (20% in values, 50% in their differences, and 85% of those with the right sign). Its mean signed error is -9.8%, and its largest is 3.71 Å². Its differences between related molecules are 38% off, and 10 of the 11 that are clearly not zero have the right sign. On those 13, BEB on G₀W₀'s levels is off by 22.7%, and misses the limits too. On 7 more (alcohols, oxides of nitrogen and C2H2), which are too few to judge, the two are off by 12.5% and 20.6%, or 16.1% and 19.5% with a rough value for SiMe4.", "The rates, and the cross sections away from the peak, aren't checked.", "On 240 measured photoelectron bands up to 20 eV, of 50 small closed-shell molecules with no metal (matched in order), G₀W₀ is off by a mean of 0.24 eV (1.6%) and at most 1.0 eV, which passes the limit of 3% that was set beforehand. On 58 measured first bands of closed shells, many with heavy atoms, G₀W₀ is off by a mean of 0.15 eV (1.3%) and at most 0.5 eV, which passes the limit of 3% that was set beforehand. Radicals' aren't checked.", "On 16 measured polarisabilities (of hydrides, halides, three metallocenes and OsO4), ωB97M-V is off by a mean of 0.31 Å³ (3.6%), which passes the limit of 6% that was set beforehand, as do its trends. It had no case like this one, so this counts as unchecked."], "vertical_ionisation_energy_eV": {"ωB97M-V": 8.8, "PBE0-D3(BJ)": 8.47, "r²SCAN-D4": 8.27, "B2GP-PLYP-D3(BJ)": 8.84}, "Hartree–Fock_orbitals_[binding_eV,kinetic_eV,electrons]": [[9.5, 20.1, 2], [10.2, 36.9, 2, "moved to the ionisation energy"], [11.7, 29.4, 6], [12.4, 27.1, 2], [13.3, 31.8, 2], [14.2, 28.1, 4], [14.3, 25.3, 4], [14.5, 26.2, 6], [15.1, 24.2, 6], [15.6, 22.9, 6], [16.1, 22.4, 2], [16.7, 23.7, 2], [18.4, 25.2, 2], [22.1, 18.2, 2], [25.0, 33.0, 8], [26.2, 29.0, 4], [31.0, 41.8, 2], [304.7, 435.9, 12], [422.5, 601.8, 2]], "BEB_cross_section_Å²": {"10 eV": 0.283, "12 eV": 1.1, "15 eV": 3.52, "20 eV": 10.4, "30 eV": 20.2, "50 eV": 27.9, "70 eV": 29.3, "100 eV": 28.2, "200 eV": 21.9, "500 eV": 12.6, "1000 eV": 7.58}, "its_peak": {"eV": 70, "Å²": 29.3}, "BEB_rate_coefficient_for_Maxwellian_electrons_m³_per_s": {"kT = 2 eV": {"value": 6.8e-16, "with_the_methods'_highest_and_lowest_ionisation_energies": [6.7e-16, 7.8e-16]}, "kT = 3 eV": {"value": 5.5e-15, "with_the_methods'_highest_and_lowest_ionisation_energies": [5.5e-15, 5.9e-15]}, "kT = 5 eV": {"value": 3.7e-14, "with_the_methods'_highest_and_lowest_ionisation_energies": [3.7e-14, 3.9e-14]}, "kT = 10 eV": {"value": 2e-13, "with_the_methods'_highest_and_lowest_ionisation_energies": [2e-13, 2e-13]}}, "on_G₀W₀'s_levels": {"G₀W₀_levels_[binding_eV,kinetic_eV,electrons,make-up]": [[9.1, 22.5, 2, "57% P 3p"], [9.3, 36.9, 2, "48% N 2p, 26% C 2p"], [10.8, 30.1, 6, "66% C 2p"], [11.5, 27.7, 2, "44% C 2p, 21% H 1s"], [12.2, 32.3, 2, "39% C 2p, 29% N 2p"], [13.1, 30.1, 2, "40% C 2p, 25% H 1s"], [13.4, 26.6, 8, "51% C 2p, 38% H 1s"], [13.7, 26.3, 4, "58% C 2p, 37% H 1s"], [14.1, 24.5, 4, "55% C 2p, 35% H 1s"], [14.4, 23.4, 6, "51% C 2p, 32% H 1s"], [14.7, 23.1, 2, "55% C 2p, 28% H 1s"], [15.0, 22.4, 2, "54% C 2p, 28% H 1s"], [15.3, 24.3, 2, "37% C 2p"], [16.6, 25.1, 2, "37% N 2p, 26% C 2p"], [19.5, 19.7, 2, "38% P 3s, 26% H 1s"], [22.0, 33.8, 8, "52% C 2s, 38% H 1s"], [22.9, 29.0, 4, "46% C 2s, 32% H 1s"], [26.0, 40.6, 2, "54% N 2s"], [278.8, 435.5, 12, "99% C 1s", "DFT's"], [391.4, 601.4, 2, "100% N 1s", "DFT's"]], "BEB_cross_section_Å²": {"10 eV": 0.279, "12 eV": 1.43, "15 eV": 4.89, "20 eV": 12.9, "30 eV": 23.8, "50 eV": 31.8, "70 eV": 32.9, "100 eV": 31.4, "200 eV": 24.1, "500 eV": 13.8, "1000 eV": 8.26}, "its_peak": {"eV": 68, "Å²": 32.9}, "BEB_rate_coefficient_for_Maxwellian_electrons_m³_per_s": {"kT = 2 eV": 8.5e-16, "kT = 3 eV": 7e-15, "kT = 5 eV": 4.6e-14, "kT = 10 eV": 2.4e-13}, "agreement": "Its first level, at 9.13 eV, is 4% above ωB97M-V's vertical ionisation energy. Its peak is 12% above that on Hartree–Fock's levels, and its rate at kT = 3 eV is 26% above theirs."}, "in_ωB97M-V": {"dipole_moment_D": 1.01, "mean_polarisability_Å³": 23.1}, "atoms_in_ωB97X-D3(BJ)_Å": "P 0.000 0.000 0.000; H -0.618 1.269 0.175; H 0.084 -0.216 1.407; C -2.240 -2.257 2.113; Si -2.672 -1.062 0.740; C -4.248 -1.629 -0.098; C -3.022 0.623 1.473; N -1.344 -0.978 -0.400; Si -1.194 -2.058 -1.772; C -2.433 -1.616 -3.104; C -1.458 -3.830 -1.222; C 0.514 -1.938 -2.517; H -1.300 -1.969 2.610; H -2.116 -3.279 1.725; H -3.032 -2.277 2.879; H -5.037 -1.709 0.667; H -4.584 -0.898 -0.849; H -4.162 -2.610 -0.586; H -3.178 1.378 0.687; H -2.219 0.977 2.135; H -3.948 0.564 2.071; H -2.267 -2.245 -3.994; H -3.474 -1.756 -2.783; H -2.309 -0.564 -3.408; H -2.448 -4.002 -0.775; H -0.697 -4.117 -0.478; H -1.360 -4.510 -2.084; H 0.572 -2.642 -3.364; H 1.303 -2.203 -1.796; H 0.735 -0.929 -2.896", "run_times": ["ωB97X-D3(BJ) relaxations of a neutral species, with its vibrations, and its single points in four functionals and with spin–orbit coupling, and its ions at that structure, its Hartree–Fock orbitals and its dipole in small fields, in PySCF (30 atoms): 1,379 s on 16 vCPUs (AMD EPYC).", "ωB97X-D3(BJ) single points of a neutral and its cation, with the neutral's Hartree–Fock orbitals and G0W0 levels, in PySCF (30 atoms): 343 s on 16 vCPUs (AMD EPYC)."]}